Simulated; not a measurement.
{"formula": "SrMg2H6", "space_group": "P4/mmm", "property": "refractive index and optical absorption", "method": {"name": "r²SCAN by independent particles, moved to HSE06's gap, without excitons, local fields, phonons or spin–orbit coupling", "program": "dft", "known_error": "In our tests on 54 crystals with direct gaps over 1.2 eV, it missed the refractive index measured below the gap by 3% on average, while Abbe numbers were about a quarter too high, and absorption near the edge was often only half the measured."}, "notes": ["The onsets share the error of HSE06's gap. In our tests on 150 semiconductors to which it gave 1 to 4 eV, HSE06 missed the measured gap by 0.3 eV on average, and was up to about 1 eV too narrow in ionic ones.", "The remaining notes are on the crystal's structure and ground state.", "The gap in r²SCAN is typically 20 to 30% too narrow, by our tests."], "structure": {"cell": {"a": 3.783, "c": 7.982}, "sites": [["Sr", "1a", 0, 0, 0], ["Mg", "2h", 0.5, 0.5, 0.2744], ["H", "1c", 0.5, 0.5, 0], ["H", "1d", 0.5, 0.5, 0.5], ["H", "4i", 0, 0.5, 0.2137]], "relaxed_in": "r²SCAN", "starting_structure": "a calculated one, made by putting other elements into a structure from the Materials Project or the Crystallography Open Database and relaxing it with the learned potential PET-OMat"}, "values": {"refractive_index_at_long_wavelengths": 1.81, "electronic_permittivity": 3.29, "refractive_index_at_589_nm": 1.87, "refractive_index_at_589_nm_by_polarisation": {"across c": 1.88, "along c": 1.84}, "birefringence_at_long_wavelengths": 0.033, "birefringence_at_589_nm": 0.041, "abbe_number": 23, "onset_of_direct_absorption_at_1_per_μm_eV": 3.91, "onset_above_band_gap_eV": 0.15, "onset_of_direct_absorption_at_10_per_μm_eV": 5.83, "direct_absorption_at_589_nm_per_μm": 0, "efficiency_of_an_ideal_solar_cell_0.5_μm_thick_by_direct_absorption_percent": 0.2}, "ground_state": {"method": "r²SCAN", "program": "dft", "energy_above_hull_meV_per_atom": 2, "magnetic_order": "none"}, "notes_on_the_results": {"notes": ["Every transition is moved up by 0.51 eV, which makes the least direct gap 3.78 eV, as in HSE06. That is also its band gap, to within 0.02 eV.", "The transition across r²SCAN's least direct gap, at X, is weak: its Kane energy 2|p|²/m is 0.78 eV, as a mean over polarisations (1.2 across c and 0.00 along c). The first transition at that point whose mean Kane energy is 1 eV or more lies 1.94 eV higher.", "Some polarisation reaches 1 per μm at 3.84 eV, and at 5.76 eV all of them do, a spread of 1.92 eV. By axis, it is first reached at 3.84 eV across c and 5.76 eV along c.", "Up to 11 eV, the mean ε₂, smoothed by 0.1 eV, has a peak of 8.2 at 6.7 eV."]}, "run_times": {"this_property": ["HSE06 single point with band energies (9 atoms, 75 k-points, bands at 4 k-points): 6 s on 16 vCPUs (AMD EPYC).", "r²SCAN single point with independent-particle optics (9 atoms, 144 k-points, 49 bands, k·p interpolation between the k-points): 27 s on 4 vCPUs (Intel Xeon).", "r²SCAN single point with independent-particle optics (9 atoms, 144 k-points, 1 k-point for the optics, 20 empty bands): 10 s on 4 vCPUs (Intel Xeon).", "Together these used 4.1 vCPU-minutes."]}}